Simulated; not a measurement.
{"formula": "CuHgInTe3", "space_group": "Cm", "property": "surface energy and work function", "of": {"face": "(1 0 0)", "terminations": ["CuTe, with Te at 2.06 Å beneath it as cut", "HgTe, with In at 2.41 Å beneath it as cut"]}, "method": {"name": "r²SCAN+rVV10 on a slab", "program": "dft", "known_error": "In our r²SCAN tests, work functions were 0.2 eV too low on average and up to 0.7 (37 faces of 16 crystals), and five elements' mean surface energies within 21% of measurement; compounds' are untested."}, "notes": ["The surface stress is rough: in our test on one face of a metal, it went from 0.8 to 1.9 N/m with the mesh and the thickness.", "The cut breaks 3.6 Cu–Te (2.57 Å) and 3.6 Hg–Te (2.79 Å) bonds per nm², for the two new faces together.", "The slab's two sides differ, so its energy and stress are their means, and any pair of numbers is in the order of the terminations.", "The slab is bare and stoichiometric. A learned potential (PET-OMat) chose its cut and starting positions, from which r²SCAN+rVV10 relaxed it, with its middle held. A reconstruction may have been missed, and no other thickness was tried.", "The values leave out spin–orbit coupling.", "The remaining notes are on the crystal's structure and ground state.", "r²SCAN+rVV10 puts Cu's and Ag's filled d levels too high, so such a compound's gap is typically 0.6 to 1.1 eV too narrow, and can close."], "values": {"mean_surface_energy_J_per_m2": 0.44, "work_function_eV": [5.15, 3.5], "mean_tensile_surface_stress_averaged_over_directions_N_per_m": 0.0, "outer_atoms_move_out_from_slab_middle_A": [{"Cu": -0.59, "Te": 0.13}, {"Hg": -0.6, "Te": 0.18}]}, "structure": {"cell": {"a": 14.804, "b": 4.451, "c": 6.318, "beta": 115.28}, "sites": [["Cu", "2a", 0, 0, 0], ["Hg", "2a", 0.3403, 0, 0.3237], ["In", "2a", 0.6626, 0, 0.6389], ["Te", "2a", 0.1544, 0, 0.9096], ["Te", "2a", 0.5006, 0, 0.2007], ["Te", "2a", 0.845, 0, 0.605]], "relaxed_in": "r²SCAN+rVV10", "starting_structure": "a calculated one, made by putting other elements into a structure from the Materials Project or the Crystallography Open Database and relaxing it with the learned potential PET-OMat", "slab": {"atoms": 12, "thickness_A": 13.4, "surface_cell": {"a": 4.45, "b": 6.32, "gamma": 90.0}}}, "ground_state": {"method": "r²SCAN+rVV10", "program": "dft", "energy_above_hull_meV_per_atom": 4, "magnetic_order": "none"}, "notes_on_the_results": {"notes": ["Another cut of this face gives 0.48 J/m², as the mean of its two sides."]}, "run_times": {"this_property": ["The learned potential PET-OMat, first guess at the structure, which DFT may not use (6 atoms): 9 s on 4 vCPUs (AMD EPYC).", "The learned potential PET-OMat, screening and relaxations of candidate slabs, 3 runs (at most 112 atoms): from 36 s (1 face) to 3.7 min (14 faces) on 16 vCPUs, summing to 5.3 min.", "r²SCAN+rVV10 relaxation in a fixed cell, 3 runs (cell with vacuum): from 30 s (12 atoms, 54 k-points, 5 steps) to 3.6 min (36 atoms, 25 k-points, 10 steps) on 16 vCPUs, summing to 6.4 min.", "r²SCAN+rVV10 relaxation in a fixed cell, 2 runs (cell with vacuum): 5 s (12 atoms, 54 k-points, 4 steps) and 9 s (36 atoms, 25 k-points, 7 steps) on one H100 GPU.", "r²SCAN+rVV10 single point, 4 runs: from 5 s (6 atoms, 1,350 k-points) to 7 s (36 atoms, 49 k-points, cell with vacuum) on one H100 GPU, summing to 25 s.", "r²SCAN+rVV10 single point, 3 runs: from 63 s to 3.0 min (both of those: 12 atoms, 117 k-points, cell with vacuum) on 4 vCPUs (Intel Xeon), summing to 7.0 min.", "r²SCAN+rVV10 single point (36 atoms, 49 k-points, cell with vacuum): 2.6 min on 16 vCPUs (AMD EPYC).", "r²SCAN+rVV10 single point with band energies (30 atoms, 45 k-points, bands at 17 k-points, cell with vacuum): 7 s on one H100 GPU.", "r²SCAN+rVV10 single point with band energies, 2 runs (36 atoms, 49 k-points, bands at 20 k-points, cell with vacuum): 3.4 to 3.8 min each on 16 vCPUs (AMD EPYC).", "Together these used 6.2 vCPU-hours and 46 s of an H100.", "These runs were for 5 cuts of its faces together."]}}